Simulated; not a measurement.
{"formula": "Mg5AgAu4", "space_group": "P4/mmm", "property": "Bader charges", "method": {"name": "r²SCAN, with Bader's analysis of the density", "program": "our DFT code", "known_error": "In our tests on over 100 crystals, our DFT code's and VASP's mean charges of an element differed by 0.01 e in the median, and by about 0.3 e at most, in perchlorates, where our DFT code's match a calculation with all the electrons."}, "notes": ["Sites are numbered by element in the order of the structure's list, and are given only where an element's atoms differ by 0.05 e or more.", "A Bader charge is not an oxidation state: in a salt it's usually smaller, and in an alloy it also counts how the atoms share the space.", "Our own script averages the atoms' charges, and gives any maximum of the density on a bond between two like atoms of a non-metal or metalloid to those atoms.", "Electrons between the atoms, as in an electride, count as an atom's unless the density has a maximum there.", "The values leave out spin–orbit coupling."], "structure": {"cell": {"a": 3.283, "c": 16.317}, "sites": [["Mg", "1a", 0, 0, 0], ["Mg", "2g", 0, 0, 0.1989], ["Mg", "2g", 0, 0, 0.3963], ["Ag", "1d", 0.5, 0.5, 0.5], ["Au", "2h", 0.5, 0.5, 0.0996], ["Au", "2h", 0.5, 0.5, 0.2993]], "relaxed_in": "r²SCAN", "starting_structure": "a calculated one from the Alexandria database"}, "values": {"mean_charges_e": {"Mg": 1.61, "Ag": -1.35, "Au": -1.67}, "charges_of_unlike_sites_e": {"Au1": -1.63, "Au2": -1.71}, "mean_basin_volumes_Å3": {"Mg": 5.8, "Ag": 28.4, "Au": 29.6}}, "ground_state": {"method": "r²SCAN", "program": "our DFT code", "energy_above_hull_meV_per_atom": 7, "magnetic_order": "none"}, "run_times": {"this_property": ["Our DFT code, r²SCAN single point with Bader charges (10 atoms, 484 k-points): 22 s on 4 vCPUs (AMD EPYC)."]}}